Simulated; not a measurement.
{"what": "Modifying a surface, as before an etch: OH replaced by Cl, on amorphous HfO₂ with 6.7 OH per nm²", "coverage": "2 exchanges in the cell, which is 1.7 per nm²", "series": "The coverage changes, through 1, 2, 4, 6 and 8 in the cell.", "method": "Plane-wave PAW DFT in our DFT code, with a smooth cutoff centred on 570 eV, a Γ-centred 2×2 mesh, a dipole correction, and Gaussian smearing of 0.02 eV, extrapolated to zero. Slabs and gases were relaxed in r²SCAN+rVV10. RPBE, rev-vdW-DF2 and HSE06 are single points on the r²SCAN+rVV10 structures and lattice, and of those only rev-vdW-DF2 has dispersion. The cell keeps the untreated lattice, so a modified layer can be strained. Energies have no zero-point, thermal or spin–orbit terms, and none is a barrier. Each slab's energy had a search for lower electronic states, spin-polarised ones included (a lighter one in HSE06). Each gas is the lowest of a few shapes, in each functional's own lowest spin, which needn't be the measured ground state.", "starting_surface": "Hf₂₈H₁₄O₆₃, over 119.5 Å². The slab was cut from a glass that the learned potential PET-MAD-S 1.6 quenched from the melt, and that r²SCAN+rVV10 relaxed to zero stress. Its lower part is held, and carries three split water molecules. That potential placed the water, and annealed the slab, and r²SCAN+rVV10 then chose among several forms. This is one patch of 1.2 nm² of one glass, whose sites differ from each other and from other patches'.", "search": "Basin hopping with short anneals, on the learned potentials PET-MAD-XS and PET-MAD-S (1.6), which have no spin, tried 5,017 structures, with the added atoms on the surface, in its bonds and beneath it. The lowest structures with other added elements were also tried here, first on a learned potential. The surface's own atoms could move, but none was added or lost beyond the exchange, which fixes only the net composition. A structure didn't count if a molecule had come off (but for a hydride that hydrogen bonds hold), if two like added atoms had bonded, if one lay among the held atoms, or if it stood over 6 Å above the starting top. DFT calculated 17 of them and relaxed 16, with PET-MAD-S choosing the optimiser's steps. The lowest in this cell needn't be the real surface's form, nor one that it can reach.", "known_errors": "This surface's values haven't been checked against measurements. On elemental metals, r²SCAN+rVV10 overbound 14 measured adatoms by a mean 12% of their bonds (0.41 eV), and RPBE erred by 5%. Against nine measured enthalpies of reactions among main-group gases, the bare electronic energies were off by a mean 2% (0.16 eV) in r²SCAN+rVV10, 8% in RPBE, 5% in rev-vdW-DF2 and 2% in HSE06. Against four of tungsten's fluorides, which also lack spin–orbit coupling, r²SCAN+rVV10 overbound by a mean 7% (0.9 eV). Removal energies haven't been checked against measurements, and aren't etch rates. They can jump by several eV between coverages, with how well the hole heals. Of about 1,600 whose remaining atoms another calculation also reached, a fifth were over 10% lower with the rest in its lowest known form. RPBE's removal energies can be far below the others'. In one test each on Si, TiN and HfO₂, relaxing the slabs in RPBE at its own volume raised them by 1, 5 and 19% (up to 0.65 eV), which closed under a fifth of that difference. A second search, twice as hard and from another seed, ended over 0.05 eV a cell above or below the first in 3 of 78 plain overlayers, and in 33 of 76 rebuilt layers. Those 33 differed by a median 3% of the mean reaction energy (0.04 eV), and four by over 10%. On the same structures and one k-point, VASP differed from our DFT code by a mean 0.7% in both 173 reaction energies (0.01 eV) and 100 removal energies (0.03 eV). Lower structures can still have been missed. A rebuilt layer's shift of levels depends on the structure that its search ended in, which all the methods share. In 76 such layers a second search moved it by a mean 22% (0.24 eV) in r²SCAN+rVV10, and by up to 2 eV, with a change of sign. It moved 78 plain overlayers' shifts by a mean 4%, and seven of those by 0.05 to 0.5 eV.", "lowest_structure_in_r²SCAN+rVV10": "Back bonds broken in the cell, besides those of the atoms that were exchanged: 1. Added atoms that lie beneath a neighbour: 0. New bonds among the surface's own atoms: 2 Hf–O.", "reaction_energies_eV (negative is downhill)": [{"reaction": "OH(surface) + HCl(g) → Cl(surface) + H₂O(g)", "mean_from_the_starting_surface": {"r²SCAN+rVV10": -0.54, "RPBE": -0.51, "rev-vdW-DF2": -0.49, "HSE06": -0.51}, "methods_on_its_sign": "they agree", "mean_from_1_to_2_in_the_cell": {"r²SCAN+rVV10": -0.39, "RPBE": -0.37, "rev-vdW-DF2": -0.34, "HSE06": -0.31}}, {"reaction": "OH(surface) + 1/2 Cl₂(g) → Cl(surface) + 1/2 O₂(g) + 1/2 H₂(g)", "mean_from_the_starting_surface": {"r²SCAN+rVV10": 0.99, "RPBE": 0.95, "rev-vdW-DF2": 1.07, "HSE06": 1.13}, "methods_on_its_sign": "they agree"}], "the_modified_layer": {"about": "All in r²SCAN+rVV10, as means over each group. For the surface's own atoms, two numbers are the values before and after the modification. Bonds are judged by distance. A back bond joins two of the starting surface's atoms, other than H and terminal groups, and counts as broken once it's 25% longer or another atom has gone into it. ICOHP (more negative for a stronger covalent bond, and not a bond energy) and the bond order ICOBI come from our DFT code's own, still provisional projection, and compare only between bonds of the same elements. Bader's charges are left out where their basins are in doubt. Löwdin's depend on the projection, and show only trends.", "added_atoms": [{"atoms": "1 Cl, bonded to 1 Hf", "height_over_those_Å": 1.88, "Bader_charge_e": -0.76, "Löwdin_charge_e": -0.5, "Cl–Hf": {"length_Å": 2.548, "ICOHP_eV": -3.87, "ICOBI": 0.59}}, {"atoms": "1 Cl, bonded to 2 Hf", "height_over_those_Å": 1.92, "Bader_charge_e": -0.74, "Löwdin_charge_e": -0.42, "Cl–Hf": {"length_Å": 2.71, "ICOHP_eV": -2.63, "ICOBI": 0.39}}], "lowest_and_highest_added_atom_over_the_starting_top_Å": [-1.79, -1.78], "mean_distance_to_the_nearest_like_added_atom_Å": {"Cl": 5.82}, "the_surface's_atoms": [{"atoms": "3 Hf, bonded to 1 Cl of the added atoms", "rise_Å": -0.02, "Bader_charge_e": [2.72, 2.71], "change_of_Löwdin_charge_e": -0.06, "back_bonds_an_atom": {"before": 6.3, "kept": 5.7, "lost_in_the_exchange": 0.7, "new": {"O": 0.3}}, "kept_back_bonds": {"to": "O", "length_Å": [2.121, 2.152], "ICOHP_eV": [-4.76, -4.54], "ICOBI": [0.587, 0.557]}}], "broken_back_bonds_in_the_cell": 1}, "levels_eV": {"about": "The edges are the highest filled and lowest empty levels on the mesh, from the vacuum over the top face. The whole slab's are often states of its untreated back. They are a thin slab's, which may be surface states, and aren't the bulk's ionisation energy or electron affinity.", "edges": {"r²SCAN+rVV10": {"before": {"whole_slab": [-5.67, -1.39]}, "after": {"whole_slab": [-6.37, -2.01]}}, "HSE06": {"before": {"whole_slab": [-6.37, -1.06]}, "after": {"whole_slab": [-7.06, -1.62]}}}, "rise_of_the_vacuum_level_over_the_held_atoms'_potential": {"r²SCAN+rVV10": 0.57, "RPBE": 0.57, "rev-vdW-DF2": 0.56, "HSE06": 0.58}}, "other_structures": {"others_that_r²SCAN+rVV10_relaxed_to_within_0.01_to_0.2_eV_a_cell": 5, "some_with_other_sites_or_bonds (which needn't be the next lowest)": [{"r²SCAN+rVV10_energy_above_this_one_eV_a_cell": 0.0, "added_atoms": "2 Cl bonded to 1 Hf. Broken bonds of the surface's own: 1. New ones: 2."}, {"r²SCAN+rVV10_energy_above_this_one_eV_a_cell": 0.04, "added_atoms": "2 Cl bonded to 1 Hf. Broken bonds of the surface's own: 0."}]}, "structure": {"about": "Relaxed in r²SCAN+rVV10, in Cartesian Å, and without its 67 deepest atoms.", "cell": [[11.045, 0.0, 0.0], [-0.301, 10.819, 0.0], [0.0, 0.0, 32.0]], "added": ["Cl 2.98 10.62 13.22", "Cl 8.70 1.91 13.21"], "others": ["H 4.67 4.72 15.51", "O 4.12 5.17 14.87", "H 2.94 7.06 14.06", "H 2.74 2.92 13.79", "O 3.04 6.77 13.15", "H 6.60 3.27 13.10", "O 5.63 3.30 13.08", "H 5.60 10.14 13.02", "Hf 4.48 5.07 12.92", "O 3.11 3.08 12.92", "H 0.89 8.90 12.89", "O 6.24 0.13 12.63", "O 6.08 6.14 12.53", "O 0.90 8.58 11.98", "Hf 4.78 1.66 11.97", "O 0.91 4.96 11.84", "O 9.49 6.76 11.67", "Hf 2.04 6.70 11.36", "Hf 7.89 0.39 11.33", "O 9.53 10.46 11.29", "Hf 7.46 6.51 11.21", "O 3.40 5.26 11.17", "Hf 1.93 3.25 11.07", "O 1.57 1.18 11.06", "O 6.45 1.96 10.93", "O 7.88 8.56 10.92", "O 8.33 4.68 10.79", "Hf 10.01 8.54 10.72", "Hf 10.32 5.11 10.64", "Hf 2.27 10.13 10.63", "O 3.86 2.78 10.59", "O 4.39 0.20 10.56", "O 2.96 8.14 10.26", "O -0.03 3.12 10.23"]}, "run_times": ["r²SCAN+rVV10 relaxation of the starting surface in our DFT code, with other functionals' single points (105 atoms): 673 s on 16 vCPUs (AMD EPYC).", "r²SCAN+rVV10 relaxations of a gas in our DFT code, with other functionals' single points, 5 runs (2 to 3 atoms): 29 to 800 s each on 8 vCPUs (AMD EPYC).", "relaxations with the treatment undone, on the learned potential PET-MAD-S (1.6): 423 s on 16 vCPUs (AMD EPYC).", "HSE06 single points in our DFT code, from r²SCAN+rVV10's states (105 atoms): 58 s on one H200.", "basin hopping on the learned potentials PET-MAD-XS and PET-MAD-S (1.6), 2 runs (103 atoms): 1,916 to 2,032 s each on 16 vCPUs (AMD EPYC).", "r²SCAN+rVV10 relaxations of a coverage's candidates in our DFT code, with other functionals' single points, 2 runs (103 atoms): 850 to 5,177 s each on 16 vCPUs (AMD EPYC).", "relaxations with a learned potential, and not DFT (103 atoms): 2 s on one shared H100.", "a look for atoms to remove, on the learned potential PET-MAD-S (1.6): 1 s on 16 vCPUs (AMD EPYC).", "HSE06 single points in our DFT code, from r²SCAN+rVV10's states (103 atoms): 70 s on one H100."]}